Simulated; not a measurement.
{"formula": "AlSiS", "space_group": "R-3m", "property": "lattice thermal conductivity", "of": {"temperature_K": 600}, "method": {"name": "the phonons' Boltzmann equation with three-phonon, four-phonon and isotope scattering, and wave-like tunnelling between branches, on forces from r²SCAN+rVV10", "program": "The DFT code, phono3py 4.13 and FourPhonon 1.3, with our own scripts for the force constants", "known_error": "In our test of r²SCAN+rVV10 near 300 K on 14 crystals of layers or chains, and none of molecules, it was typically a factor of 1.4 from the measured value, and mostly too high."}, "notes": ["The conductivity is a mean over directions, for the perfect lattice as it is at 0 K, whether or not that survives to this temperature.", "The force constants were fitted to the forces in 124 randomly displaced supercells, with Born charges found by perturbation theory with r²SCAN.", "Across weak bonds the value is the least sure: in three layered crystals, other random supercells moved it by 11 to 24%, and the ratio of the best direction to the worst by up to 37%.", "The strongest bonds set the cubic forces' share, which says little of a loosely held atom.", "The carriers' medians are weighted by the heat that each mode carries, and that of the free path needn't be the product of the other two. These medians follow whichever modes still carry the heat, so more scattering can raise them.", "The carriers' speed along a direction is only its part that way, and the figures that name no direction are of the mean.", "Branches are counted from the lowest at each wavevector.", "The phonons' mesh has 2,025 wavevectors, and a listed mode's share of the heat is that of all its equivalent wavevectors together. The modes nearest Γ also stand for the longer waves that the mesh misses, so their shares, and those of the lowest frequencies, depend on the mesh.", "Tunnelling between branches is in the conductivity, and is left out of the shares of the heat and of the medians.", "The grains' walls are taken to scatter every phonon. The values by axis within one grain include tunnelling.", "The crystal is taken as perfectly ordered, and any mixing of its elements on one kind of site, as in a solid solution, would usually lower the conductivity, and greatly if their masses differ widely.", "Wavevectors q are in the reciprocal axes of the conventional cell."], "caution": "Some of these results are doubtful; see the notes after them.", "values": {"conductivity_W_per_m_K": 13, "conductivity_by_axis_W_per_m_K": {"a": 18, "b": 18, "c": 1.6}, "isotopically_pure_conductivity_W_per_m_K": 13, "conductivity_in_100_nm_grains_W_per_m_K": 8.5, "conductivity_by_axis_within_one_100_nm_grain_W_per_m_K": {"a": 12, "b": 12, "c": 0.88}, "frequency_below_which_heat_is_carried_in_100_nm_grains_cm-1": {"50%": 119, "90%": 205}, "percent_of_heat_by_the_lowest_three_branches_in_100_nm_grains": 47, "lattice_thermal_diffusivity_mm2_per_s": 6.9, "isochoric_heat_capacity_MJ_per_m3_K": 1.84, "heat_carriers": {"median_free_path_nm": 34, "median_speed_km_per_s": 3.3, "median_lifetime_ps": 9.4, "percent_of_heat_capacity_that_carries_half_the_heat": 3.4}, "heat_carriers_along_the_best_direction": {"median_speed_km_per_s": 2.9, "median_lifetime_ps": 9.3, "percent_of_heat_capacity_that_carries_half_the_heat": 2.4}, "heat_carriers_along_the_worst_direction": {"median_speed_km_per_s": 2.0, "median_lifetime_ps": 35, "percent_of_heat_capacity_that_carries_half_the_heat": 0.09}, "frequency_below_which_heat_is_carried_cm-1": {"50%": 100, "90%": 190}, "percent_of_heat_by_frequency_cm-1": {"0 to 25": 5, "25 to 50": 12, "50 to 75": 18, "75 to 100": 16, "100 to 125": 15, "125 to 150": 10, "150 to 175": 10, "175 to 200": 7, "200 to 225": 2, "225 to 250": 1, "over 250": 5}, "percent_of_heat_by_branch": {"1": 19, "2": 22, "3": 17, "4": 9, "5": 9, "6": 9, "7 to 18": 15}, "modes_that_carry_the_most_heat": [{"branch": 3, "at": "q = (1/15, 0, 0)", "equivalent_wavevectors": 6, "frequency_cm-1": 52, "speed_km_per_s": 7.2, "lifetime_ps": 26, "percent_of_heat": 2.4}, {"branch": 2, "at": "q = (1/15, 0, 0)", "equivalent_wavevectors": 6, "frequency_cm-1": 30, "speed_km_per_s": 4.2, "lifetime_ps": 68, "percent_of_heat": 2.1}, {"branch": 3, "at": "q = (1/15, 0, 1/3)", "equivalent_wavevectors": 6, "frequency_cm-1": 52, "speed_km_per_s": 7.0, "lifetime_ps": 28, "percent_of_heat": 2.0}, {"branch": 2, "at": "q = (0, 1/15, 1/3)", "equivalent_wavevectors": 6, "frequency_cm-1": 30, "speed_km_per_s": 4.1, "lifetime_ps": 72, "percent_of_heat": 1.8}, {"branch": 3, "at": "q = (0, 1/15, 1/3)", "equivalent_wavevectors": 6, "frequency_cm-1": 54, "speed_km_per_s": 7.0, "lifetime_ps": 23, "percent_of_heat": 1.6}, {"branch": 1, "at": "q = (1/15, 0, 0)", "equivalent_wavevectors": 6, "frequency_cm-1": 20, "speed_km_per_s": 3.3, "lifetime_ps": 73, "percent_of_heat": 1.4}, {"branch": 2, "at": "q = (1/15, 0, 1/3)", "equivalent_wavevectors": 6, "frequency_cm-1": 32, "speed_km_per_s": 4.1, "lifetime_ps": 50, "percent_of_heat": 1.2}, {"branch": 3, "at": "q = (1/15, 0, 2/3)", "equivalent_wavevectors": 6, "frequency_cm-1": 54, "speed_km_per_s": 6.6, "lifetime_ps": 23, "percent_of_heat": 1.1}], "heat_capacity_weighted_anharmonic_linewidth_percent_of_frequency": 1.3, "cubic_forces_at_classical_thermal_displacements_percent_of_harmonic": 22, "four_phonon_percent_of_heat_carrying_phonons_scattering": 13, "tunnelling_percent_of_conductivity": 1}, "structure": {"cell": {"a": 3.698, "c": 32.563}, "sites": [["Al", "6c", 0, 0, 0.2544], ["Si", "6c", 0, 0, 0.1799], ["S", "6c", 0, 0, 0.3828]], "relaxed_in": "r²SCAN+rVV10", "starting_structure": "a calculated one from the Alexandria database"}, "ground_state": {"method": "r²SCAN+rVV10", "program": "dft", "energy_above_hull_meV_per_atom": 24, "magnetic_order": "none"}, "notes_on_the_results": {"notes": ["The conductivity would be 18% higher without four-phonon scattering, and 7% lower in the relaxation-time approximation.", "Our own correction for the longest sound waves, which phono3py's mesh samples poorly, gives 7% of the conductivity.", "By the fitted force constants, the lowest optical mode at Γ is 77 cm⁻¹, moving the atoms mostly perpendicular to c, with 55% of its kinetic energy on S and 45% on Al; and the lowest mode of the waves that double the cell, at q = (0, 0, 3/2), is 25 cm⁻¹, moving the atoms mostly perpendicular to c, with 36% of its kinetic energy on Si, 34% on S and 30% on Al. Under 40 cm⁻¹ the fit can be off by tens of cm⁻¹, and can hide a weak instability. A mode can be low because its atoms are heavy, so these shares needn't show which atom is held most loosely.", "A separate calculation of its harmonic spectrum, by frozen waves, found no imaginary mode at its own wavevectors.", "The remaining notes are on the crystal's structure and ground state.", "At its size, the gap in r²SCAN+rVV10 is typically 20 to 40% too narrow, by our tests, and can be under half the real one."]}, "run_times": {"this_property": ["Drawing of randomly displaced supercells: 1 s on 4 vCPUs (AMD EPYC).", "r²SCAN+rVV10 single point, 92 runs: from 3 s (30 atoms, 12 k-points) to 11 s (30 atoms, 20 k-points) on 16 vCPUs (AMD EPYC), summing to 9.6 min.", "r²SCAN+rVV10 single point, 36 runs: from 8 s to 16 s (both of those: 18 atoms, 18 k-points) on 4 vCPUs (AMD EPYC), summing to 6.4 min.", "r²SCAN DFPT permittivity and Born charges with their ground state (6 atoms, 128 k-points, 864-point k-mesh for the density and further k-points of its own for the field's response): 69 s on 4 vCPUs (AMD EPYC).", "phono3py and FourPhonon, phonon Boltzmann transport with three-phonon scattering and randomly sampled four-phonon processes, after a fit of force constants to given forces (6 atoms, 2,025 three-phonon q-points): 5.9 min on 16 vCPUs (AMD EPYC).", "Together these used 4.6 vCPU-hours."]}}